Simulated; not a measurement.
{"material": "amorphous Sb₅₈Te₄₂", "family": "infrared chalcogenide glasses", "design": {"base": "Sb", "second": "Te", "second_percent": 42, "third": null, "third_percent": 0, "fourth": null, "fourth_percent": 0}, "nominal_atomic_percent": {"Sb": 58.0, "Te": 42.0}, "method": "One cell of this glass, which learned potentials quenched from the melt and DFT then relaxed. One cell's values scatter about the glass's. The melts were cooled under a load, which was chosen to bring six trial glasses near their measured densities. So fast a quench leaves more disorder than a real glass has, and the composition may really crystallise or unmix. VASP then calculated the cells in r²SCAN+rVV10 at one k-point, without spin. A cell counts as relaxed if no force is over 0.15 eV/Å. A learned potential proposes how the ions follow a strain or a field, and directions in which it slides are pinned. That can leave one cell's modulus a fifth too high. The moduli are Voigt's averages, an upper bound. Neighbours are counted within 0.4 Å of the sum of their covalent radii but not across four-membered rings, and their means are over the atoms. The mean bond length averages each kind of bond's median. The formation energy is from the elements' crystals and molecules, whose runs had their own cutoff and k-meshes, with no correction. The electrons' responses are plain r²SCAN's. The spectrum is of independent electrons on a finer mesh, with the empty bands raised by HSE06's shift. Tauc's line is fitted where α is 100,000 to 400,000 per cm. The index is at 1550 nm, from that spectrum alone. The index leaves out the defects' absorption, below the Tauc gap or under 0.25 eV in r²SCAN. A nearly gapless cell's index can be a fifth from the others'.", "check_against_measurements": {"summary": "Against measurements on chalcogenide films and glasses, this method's mean error, and its root-mean-square error in a change, were: density 3% low and 4% (32 cases, and 1 with no value); Young's modulus 14% low and 20% (32 cases); index 7% high and 11% (18 cases); dielectric constant κ 4% high and 24% (8 cases, and 2 with no value); Tauc gap 22% low and 29% (27 cases). Over amorphous materials of all sorts, they were 1% high and 2% for 50 bond lengths, and 1% high and 13% for 53 coordination numbers. Between like materials the Tauc gap did no better than predicting no change. There were too few cases to judge dielectric constant κ. No formation energy or thermal conductivity was compared.", "properties": {"density": {"bar": "met", "least_change_taken_as_resolved": "10%"}, "Young's modulus": {"bar": "missed, with an error in a change of 20%, against a bar of 13% and 44% for predicting no change", "least_change_taken_as_resolved": "22%"}, "refractive index": {"bar": "missed, with an error in a change of 11%, against a bar of 3.5% and 22% for predicting no change", "least_change_taken_as_resolved": "13%"}, "mean bond length": {"bar": "missed, with an error in a change of 2.7% among films, against a bar of 2% and 22% for predicting no change", "least_change_taken_as_resolved": "4%"}, "mean coordination number": {"bar": "missed, with an error in a change of 13% (15% among films), against a bar of 10% and 69% for predicting no change", "least_change_taken_as_resolved": "17%"}}, "failed": {"Tauc gap, between like materials": "an error in a change of 29%, against a bar of 9% and 24% for predicting no change"}}, "atoms_in_the_cell": {"Sb": 58, "Te": 42}, "density_g_per_cm3": 6.042, "youngs_modulus_gpa": 26.936, "mean_coordination": 2.82, "mean_bond_length_angstrom": 2.902, "formation_energy_ev_per_atom": 0.042, "bulk_modulus_gpa": 20.169, "shear_modulus_gpa": 10.543, "failures": [], "structure_from_the_learned_potential": {"cubic_cell_side_angstrom": 14.833, "positions_angstrom": {"Sb": [[1.009, 3.009, 13.523], [12.368, 14.778, 3.664], [13.138, 12.213, 2.516], [9.693, 7.872, 9.596], [13.843, 9.841, 14.798], [3.374, 6.743, 8.55], [1.818, 13.382, 3.013], [1.738, 10.268, 0.972], [0.763, 9.5, 3.613], [9.111, 7.335, 1.793], [5.34, 8.192, 1.496], [1.187, 5.333, 4.56], [4.566, 10.311, 10.265], [9.602, 2.947, 4.442], [8.593, 9.317, 11.896], [7.283, 14.654, 0.101], [13.574, 13.38, 14.186], [6.857, 14.338, 5.809], [10.709, 1.594, 0.129], [3.916, 7.419, 12.812], [2.312, 7.421, 0.455], [8.71, 12.359, 3.733], [6.648, 4.548, 1.974], [2.945, 7.574, 4.045], [6.52, 11.996, 1.745], [4.36, 1.199, 11.83], [12.769, 5.166, 3.904], [10.751, 8.793, 3.738], [7.924, 11.059, 7.868], [12.917, 4.811, 8.028], [8.378, 4.936, 10.69], [5.775, 3.1, 8.281], [1.599, 13.208, 13.718], [4.514, 0.889, 6.925], [11.392, 6.828, 5.895], [13.954, 9.01, 9.275], [10.834, 12.302, 9.943], [1.619, 0.169, 11.422], [9.847, 13.783, 13.712], [8.502, 2.596, 7.292], [12.708, 11.03, 5.11], [13.659, 13.032, 10.049], [3.829, 4.094, 2.058], [3.841, 3.493, 13.595], [14.772, 11.934, 6.908], [7.435, 8.232, 7.792], [7.398, 2.111, 11.315], [5.416, 12.096, 6.936], [4.557, 1.38, 1.217], [9.565, 5.152, 13.346], [14.338, 2.77, 9.637], [12.951, 5.806, 0.003], [0.767, 14.725, 7.029], [10.839, 11.034, 12.511], [3.282, 3.342, 4.838], [6.86, 6.879, 3.633], [0.818, 5.695, 7.338], [5.234, 14.011, 9.135]], "Te": [[2.675, 12.888, 9.785], [13.346, 1.031, 0.949], [14.819, 7.533, 13.409], [0.663, 0.787, 4.335], [4.405, 10.194, 13.059], [1.996, 8.566, 10.273], [1.852, 0.814, 0.705], [13.382, 7.953, 2.276], [9.725, 0.385, 2.604], [10.363, 3.452, 9.287], [8.212, 9.79, 4.876], [0.343, 4.355, 1.107], [8.446, 14.7, 8.15], [3.769, 8.709, 6.539], [11.01, 13.132, 5.879], [12.689, 2.888, 5.586], [10.535, 4.52, 2.057], [6.836, 2.466, 3.898], [5.915, 7.679, 10.112], [8.877, 5.468, 5.781], [10.516, 11.441, 1.609], [9.86, 0.58, 11.367], [4.524, 14.299, 3.343], [7.652, 9.651, 0.528], [13.025, 0.478, 8.05], [1.731, 2.834, 7.911], [12.035, 3.77, 12.846], [10.751, 7.716, 13.499], [5.168, 13.724, 13.31], [2.218, 11.603, 5.318], [12.893, 6.608, 10.426], [11.211, 9.957, 8.293], [3.651, 4.256, 10.819], [14.413, 8.25, 6.592], [14.818, 11.159, 12.182], [6.28, 6.293, 14.007], [7.508, 2.561, 14.089], [5.089, 5.01, 6.313], [7.273, 11.631, 10.618], [4.704, 10.481, 3.22], [0.896, 5.073, 11.157], [13.113, 0.244, 11.942]]}}, "structure_relaxed_by_dft": {"cubic_cell_side_angstrom": 15.057, "positions_angstrom": {"Sb": [[0.869, 2.907, 13.55], [12.504, 0.12, 3.559], [13.412, 12.573, 2.552], [9.926, 7.924, 9.694], [13.997, 9.958, 0.131], [3.325, 6.73, 8.647], [1.909, 13.705, 2.937], [1.717, 10.401, 0.977], [0.819, 9.677, 3.67], [9.308, 7.441, 1.943], [5.477, 8.476, 1.504], [1.371, 5.561, 4.58], [4.63, 10.246, 10.428], [9.711, 3.038, 4.628], [8.832, 9.367, 12.027], [7.109, 14.742, 0.17], [13.71, 13.686, 14.198], [7.071, 14.65, 5.894], [10.741, 1.215, 14.976], [3.818, 7.407, 13.093], [2.08, 7.527, 0.401], [9.136, 12.621, 3.898], [6.706, 4.724, 2.017], [3.074, 7.875, 4.225], [7.01, 12.187, 1.833], [4.487, 0.888, 11.981], [12.89, 5.369, 4.167], [10.91, 8.933, 3.891], [8.084, 11.231, 8.164], [13.089, 4.897, 8.227], [8.673, 5.132, 10.823], [6.032, 3.244, 8.444], [1.516, 13.328, 13.745], [4.79, 0.993, 7.125], [11.407, 7.0, 6.103], [14.231, 9.163, 9.269], [11.044, 12.477, 10.012], [1.729, 0.01, 11.4], [9.709, 13.614, 14.033], [8.824, 2.67, 7.584], [13.069, 11.322, 5.149], [13.826, 13.395, 10.172], [3.889, 4.223, 2.178], [3.758, 3.072, 13.717], [0.081, 12.195, 6.958], [7.596, 8.372, 7.979], [7.506, 2.215, 11.606], [5.688, 12.285, 6.954], [4.73, 1.444, 1.592], [9.813, 5.247, 13.474], [14.622, 2.843, 9.732], [13.17, 5.811, 15.042], [0.859, 14.992, 7.018], [11.041, 11.174, 12.58], [3.393, 3.569, 4.989], [6.951, 7.108, 3.632], [0.761, 5.776, 7.368], [5.419, 14.104, 9.202]], "Te": [[2.838, 12.978, 9.778], [13.427, 1.157, 0.836], [14.916, 7.72, 13.588], [0.476, 0.722, 4.301], [4.299, 10.184, 13.227], [1.951, 8.547, 10.437], [2.115, 0.743, 0.632], [13.649, 7.913, 2.307], [9.745, 0.453, 2.46], [10.657, 3.391, 9.72], [8.467, 10.05, 5.02], [0.433, 4.426, 0.856], [8.797, 14.921, 8.14], [3.472, 8.937, 6.818], [11.352, 13.396, 5.933], [12.84, 2.973, 5.752], [10.751, 4.754, 2.328], [6.936, 2.604, 3.98], [5.999, 7.645, 10.219], [8.976, 5.507, 5.936], [10.834, 11.707, 1.719], [9.092, 14.929, 11.529], [4.377, 14.769, 3.805], [7.792, 9.854, 0.447], [13.358, 0.588, 8.083], [1.774, 2.932, 8.03], [12.298, 3.934, 12.872], [10.91, 7.854, 13.653], [5.094, 13.692, 13.596], [2.301, 11.782, 5.266], [13.201, 6.806, 10.509], [11.454, 10.151, 8.42], [3.759, 4.294, 11.031], [14.477, 8.278, 6.592], [14.7, 11.437, 12.363], [6.201, 6.482, 14.383], [7.526, 2.618, 14.322], [5.262, 5.16, 6.442], [7.185, 11.661, 10.86], [4.928, 10.997, 3.178], [1.054, 5.058, 11.524], [13.103, 0.355, 12.031]]}}, "run_times": ["melt and quench on a learned NEP in LAMMPS, and an anneal on PET-MAD-S 1.6, 6 runs (100 atoms): 1,549 to 1,706 s each on 4 vCPUs (AMD EPYC).", "r²SCAN+rVV10 relaxation in VASP, 6 runs (100 atoms): 761 to 1,752 s each on 16 vCPUs (AMD EPYC).", "r²SCAN response to a field in VASP (100 atoms): 15,317 s on 16 vCPUs (AMD EPYC).", "r²SCAN+rVV10 force constants in VASP (100 atoms): 723 s on 16 vCPUs (AMD EPYC).", "r²SCAN+rVV10 elastic constants in VASP, 6 runs (100 atoms): 1,258 to 2,145 s each on 16 vCPUs (AMD EPYC).", "HSE06 levels in VASP, 4 runs (100 atoms): 147 to 256 s each on 16 vCPUs (AMD EPYC).", "r²SCAN optical spectrum in VASP, 4 runs (100 atoms): 473 to 1,103 s each on 16 vCPUs (AMD EPYC).", "r²SCAN response to a field in VASP, with no result, 3 runs: 87 to 118 s each on 16 vCPUs (AMD EPYC)."]}